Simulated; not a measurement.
{"property": "capture of carriers at a defect's level", "host": "Hf₀.₅Zr₀.₅O₂ in hafnia's polar orthorhombic form, with Hf and Zr in alternate (001) planes", "formula": "HfZrO4", "space_group": "Pc", "defect": "a vacancy of Hf next to an interstitial H", "symbol": "v_Hf–H_i", "level": "(-1/-2)", "method": "Every value is calculated by DFT, and not measured, in our plane-wave PAW DFT code. Each is under its method's name: the screened hybrid HSE06; DD-r²SCAN, which is r²SCAN with a share of 1/ε∞ = 0.205 of unscreened exact exchange; the middle-range hybrid HISS; or plain r²SCAN, whose gap is too narrow. The cell has 144 sites, on r²SCAN's lattice, with one mean-value k-point and smooth cutoffs centred on 510 eV (HSE06 and HISS) and 540 eV (DD-r²SCAN and r²SCAN). Each charge's start came from a search of many sites, shapes and spins in r²SCAN and HSE06, on an earlier build. HSE06 relaxed those starts. To find two states that a downhill path joins, one charge's structure is then given the other charge and relaxed. Each method relaxed both states at those spins, and followed each along the line through the minima, with closed shells kept unpolarised. Lower electronic states were searched for at both minima's structures, and not at the other points. The points take a looser SCF tolerance than the default, which moved a test's energy by under 0.2 meV. Where the carrier leaves its orbital on the defect, the difference of the two curves is extended as a straight line. Levels have Kumagai and Oba's correction (Phys. Rev. B 89, 195205), and count from that method's own band edges. The ions beyond the cell are added, as a second vibration that a point charge displaces, to the relaxation energies, Huang–Rhys factors, light, barriers and cross-sections. Cross-sections follow Alkauskas, Yan and Van de Walle (Phys. Rev. B 90, 075202), on each method's anharmonic curves. All take HSE06's electron–phonon coupling with the bands within 26 meV of the edge, uncorrected for the cell's charge, and a point charge's Sommerfeld factor at HSE06's harmonic mean mass. That analysis is by our own code. There is no spin–orbit coupling, dispersion term, vibrational entropy or narrowing of the gap by vibrations.", "lab_check": {"result": "This kind missed most of the marks that were set before it was compared with measurements. Only its levels passed. The figures are HSE06's, mostly for Si, Ge and GaN, and no gate oxide or silicon nitride was checked.", "levels": "Passed in HSE06 and DD-r²SCAN, and missed in the other two. 55 of 57 were found, and missed by 0.13 eV on average (10% of the gap), and by up to 0.67. DD-r²SCAN's missed by 0.13, HISS's by 0.18 and r²SCAN's by 0.28. Differences within a host missed by 0.14 eV, which is 90% of their mean size, though those over 0.2 eV had the right sign in 93% of pairs. The only three in oxides (Ga₂O₃ and ZnO) were all about 0.4 eV too shallow (34 to 71% of their depth). HSE06's gaps of GaN and AlN are 8% too narrow, and the other hybrids' 5 to 16% too wide. Oxides' gaps may be further off.", "relaxation_energies": "Missed. 20 were too large by 0.17 eV on average (53% of the measured mean), as an offset and not a factor, and the other hybrids' were larger still. In GaN about 0.07 eV of that comes from how the measured ones are defined. Changes within a host were good to 28%, and those over 0.1 eV had the right sign in 96% of pairs. Ten phonon energies were 37% too low, largely as they leave out the ions beyond the cell.", "light": "Missed. All 16 energies were too low, by 0.45 eV on average (17%; DD-r²SCAN's missed by 12% and HISS's by 11%) and by up to 1.3 in ZnO, though changes over 0.2 eV within a host all had the right sign. Ten widths in GaN were within 11% on average, but their order was unreliable.", "cross_sections": "Missed badly. 30 of 44 got a value. The 16 that release under three times their relaxation energy were off by a median factor of 10, and by up to 10⁵. The other 14 were off by a median factor of about 6,000, and by up to 10¹⁰ or more, nearly all too low, as were all 7 at attractive centres.", "barriers": "Missed. The cross-sections' own had a value for only 11, which missed by 0.02 eV on average, or as much as their size. Of the 16 classical barriers on the curves, 8 were under 0.1 eV, and the rest were 0.12 to 2.3 eV. So a high barrier or a small cross-section here doesn't show that the real capture is slow."}, "known_error": "A random sample, of 69 levels of 25 defects, was repeated in HSE06 in a cell about twice as large, at one k-point. In gaps over 2 eV the levels moved by 0.3% of the gap on average, the relaxation energies by 1.5% of their mean and the barriers by 5% of theirs. In narrower gaps those were 1.3%, 7% and 27%, the last mostly in a few cases. Cross-sections typically moved under twofold, but at worst by over 10⁵ (in Ge). By the later, fuller set of those repeats, about one in nine distances between the minima, and one in seven Huang–Rhys factors, moved by 10% or more. Searching 26 crossings in all coordinates changed their barriers by about 20% of their mean, and lowered 5 by over 0.1 eV. In a small cell, VASP's HSE06 repeated 172 sums of the two relaxation energies to 0.3% of their mean in the wider gaps, and to 0.5% in the narrower. In one more it ended in another electronic state, and was 55% higher. A barrier that rests on an extended curve is rough. Searching 61 defects again, with three times the random moves, found a lower state at 7 of their 183 stable charges (4%).", "definitions": "Q is the mass-weighted distance along the straight line from the higher charge's minimum (x = 0) to the lower's (x = 1). A charge's relaxation energy is its energy at the other's structure above its own minimum. Its phonon energy is from the cell's curvature along Q about that minimum, and its Huang–Rhys factor counts the phonons in its relaxation. A barrier on the curves is the least classical energy at which the two states meet, with the carrier at its band's edge. Tunnelling or a crossing off the line can make a real activation energy far lower, and a repulsive centre's field adds to it. Marcus's is (released − λ)²/4λ, for the mean relaxation energy λ, where the two are within twofold. A capture is inverted if it releases more than the final charge's relaxation energy. Light's energies are vertical ones, between the level and that band's edge. They're given where they lie in the gap and both charges keep the carrier on the defect, and don't show that it glows. A width is at half height, for a Gaussian. It takes one vibration along the line for all those in the cell, and so is narrower than they would give wherever soft and stiff ones both take part. A cross-section is for direct capture by many phonons alone, into one final structure, and is the coefficient over √(3kT/m), with the density-of-states mass. It leaves out capture through excited or hydrogen-like states, other vibrations, Auger capture and light, so a real one can be far larger. The carrier is taken to be in its band, though many oxides trap holes by themselves. A host's atom between the sites, with an empty site beside it, has sometimes just swung aside by about 1 Å, with its bonds whole. A small v is a vacancy.", "notes_with_values_in_HSE06_unless_they_name_another_method": ["In this host HSE06 traps a hole with no defect, about 0.35 eV from its band's edge. So a defect binds one only by as much as its level is deeper than that.", "Some of these results are doubtful; see the notes after them."], "band_gap_eV": {"HSE06": 5.62, "DD-r²SCAN": 6.33, "HISS": 6.49, "r²SCAN": 4.47}, "level_above_valence_band_eV": {"HSE06": 1.75, "DD-r²SCAN": 1.89, "HISS": 2.29, "r²SCAN": 0.69}, "distance_between_the_minima_u½Å": {"HSE06": 3.73, "DD-r²SCAN": 3.95, "HISS": 4.19, "r²SCAN": 3.75}, "longest_move_of_an_atom_Å": {"HSE06": 0.56, "DD-r²SCAN": 0.61, "HISS": 0.67, "r²SCAN": 0.55}, "part_of_each_relaxation_energy_from_ions_beyond_the_cell_eV": 0.29, "states": [{"charge": -1, "net_spin_μB": 0, "structure_in_HSE06": "One O lies between the sites, with 1 O at 1.44 Å, 2 Zr at 2.12 to 2.18 Å and 1 Hf at 2.55 Å. One H lies between the sites, with 1 O at 0.96 Å. A 7-fold site of Hf is empty, 3.23 Å from the O and 1.14 Å from the H. A 3-fold site of O is empty, 1.16 Å from the O and 2.53 Å from the H. The two empty sites are 2.13 Å apart. Those two atoms are 3.68 Å apart.", "relaxation_is_a_rough_one_from_an_extended_curve_in": "r²SCAN", "relaxation_energy_eV": {"HSE06": 2.4, "DD-r²SCAN": 2.48, "HISS": 3.29, "r²SCAN": 1.31}, "phonon_energy_meV": {"HSE06": 76, "DD-r²SCAN": 75, "HISS": 82, "r²SCAN": 69}, "Huang_Rhys_factor": {"HSE06": 31.0, "DD-r²SCAN": 33.0, "HISS": 40.0, "r²SCAN": 18.0}}, {"charge": -2, "net_spin_μB": 1, "structure_in_HSE06": "One H lies between the sites, with 1 O at 0.96 Å. A 7-fold site of Hf is empty, 1.13 Å from the H. Of the host's other atoms, these have drawn together: O–Hf from 3.44 to 2.72 Å.", "relaxation_is_a_rough_one_from_an_extended_curve_in": "HSE06 and HISS", "relaxation_energy_eV": {"HSE06": 4.04, "DD-r²SCAN": 4.09, "HISS": 4.54, "r²SCAN": 3.67}, "phonon_energy_meV": {"HSE06": 33, "DD-r²SCAN": 31, "HISS": 31, "r²SCAN": 32}, "Huang_Rhys_factor": {"HSE06": 120.0, "DD-r²SCAN": 120.0, "HISS": 140.0, "r²SCAN": 110.0}}], "electron_capture": {"reaction": "v_Hf–H_i(-1) + e⁻ → v_Hf–H_i(-2)", "centre": "repulsive", "energy_released_eV": {"HSE06": 3.87, "DD-r²SCAN": 4.44, "HISS": 4.21, "r²SCAN": 3.78}, "barrier_rests_on_an_extended_curve_in": "HSE06, DD-r²SCAN and HISS", "barrier_on_the_curves_eV": {"HSE06": 0.0, "DD-r²SCAN": 0.01, "HISS": 0.01, "r²SCAN": 0.0}, "Marcus's_barrier_eV": {"HSE06": 0.03, "DD-r²SCAN": 0.1, "HISS": 0.01}, "emitted_light_eV": {"DD-r²SCAN": 0.35, "r²SCAN": 0.1}, "no_cross_section": "No usable electron–phonon coupling was obtained."}, "hole_capture": {"reaction": "v_Hf–H_i(-2) + h⁺ → v_Hf–H_i(-1)", "centre": "attractive", "energy_released_eV": {"HSE06": 1.75, "DD-r²SCAN": 1.89, "HISS": 2.29, "r²SCAN": 0.69}, "Marcus's_barrier_eV": {"HSE06": 0.17, "DD-r²SCAN": 0.15, "HISS": 0.17}, "absorbed_light_that_frees_the_carrier_eV": {"DD-r²SCAN": 5.98, "r²SCAN": 4.36}, "no_cross_section": "No usable electron–phonon coupling was obtained."}, "agreement_between_methods": {"the_level_lies": {"in the gap's lower half": "HSE06, DD-r²SCAN, HISS and r²SCAN"}, "the_lower_barrier_on_the_curves_is": {"the electron's": "HSE06, DD-r²SCAN, HISS and r²SCAN"}, "the_electron's_capture_is": {"not inverted": "HSE06 and HISS", "inverted": "DD-r²SCAN and r²SCAN"}, "the_hole's_capture_is": {"not inverted": "HSE06, DD-r²SCAN, HISS and r²SCAN"}, "range_of_λ_among_the_hybrids_as_percent_of_its_mean": 20}, "atoms_in_HSE06": {"orbital_that_takes_the_carrier": "By Löwdin's projections at x = 0.4 and one k-point, which can make like atoms differ, it has 45% on O1 (mostly p) and 40% on O3 (mostly p), and 1% on the half of the atoms that is furthest from the defect.", "bonds_and_near_distances_that_change_most_Å_from_-1_to_-2": ["O1–O3 1.445 → 2.224", "O9–O1 5.448 → 4.898", "O1–O4 3.493 → 3.003", "O2–O1 4.067 → 3.579", "O1–Hf1 2.550 → 2.723", "O3–Hf2 2.241 → 2.070", "O3–Hf1 2.249 → 2.137", "Zr1–O11 2.128 → 2.224", "O1–Zr2 2.178 → 2.093"], "columns": "atom | place at x = 0, in Å from the defect's middle | move to x = 1, in Å | moments at x = 0 and 1, in μB | Bader charges likewise", "nearest_atoms": ["O1 | 0.61 0.34 1.87 | -0.31 -0.18 -0.43 | 0.00 0.64 | -0.71 -0.93", "H1 | -0.77 0.13 -1.53 | 0.01 0.01 0.03 | 0.00 0.00 | 0.63 0.63", "O2 | -1.05 1.02 -1.77 | 0.00 0.01 0.02 | 0.00 0.00 | -1.33 -1.33", "O3 | 1.44 0.37 3.05 | 0.12 -0.08 0.22 | 0.00 0.28 | -0.77 -1.22", "Zr1 | 2.26 -0.91 1.38 | -0.10 0.08 0.07 | 0.00 0.00 | 2.69 2.71", "Zr2 | -0.63 2.10 1.59 | 0.04 -0.06 -0.04 | 0.00 0.01 | 2.72 2.73", "O4 | -1.67 -1.75 0.26 | -0.01 0.01 -0.02 | 0.00 0.01 | -1.32 -1.32", "O5 | 1.60 0.38 -1.92 | 0.01 0.01 -0.01 | 0.00 0.00 | -1.31 -1.31", "O6 | 1.14 -2.13 0.25 | 0.00 -0.02 0.02 | 0.00 0.01 | -1.32 -1.32", "O7 | 1.06 -2.29 -2.45 | 0.00 0.01 0.00 | 0.00 0.00 | -1.34 -1.34", "O8 | -1.11 1.04 3.44 | 0.02 0.00 -0.02 | 0.00 0.00 | -1.37 -1.37", "O9 | -1.90 -1.85 -2.44 | 0.00 0.00 -0.01 | 0.00 0.00 | -1.33 -1.33", "Hf1 | -0.26 -0.76 4.00 | 0.07 0.04 -0.03 | 0.00 0.00 | 2.77 2.78", "O10 | -2.16 0.96 0.77 | -0.09 0.03 0.00 | 0.00 0.02 | -1.37 -1.36", "Hf2 | 2.48 2.10 4.03 | -0.03 -0.09 -0.02 | 0.00 0.01 | 2.77 2.77", "O11 | 3.78 -1.79 0.17 | -0.03 0.04 0.02 | 0.00 0.00 | -1.38 -1.39"]}, "curves_in_HSE06": {"columns": "x | Q in u½Å | the cell's energy in eV above its own minimum, of v_Hf–H_i(-1) | of v_Hf–H_i(-2). Brackets mark a point that the curve leaves out, as one charge's electrons are changing their state there or before it, and a dash one that wasn't obtained.", "points": ["-0.40 | -1.50 | 2.665 | –", "-0.32 | -1.19 | 1.450 | –", "-0.23 | -0.84 | 0.630 | –", "-0.15 | -0.58 | 0.264 | (4.279)", "0.00 | 0.00 | 0.000 | (3.605)", "0.20 | 0.75 | 0.270 | 2.157", "0.40 | 1.49 | 0.830 | 1.026", "0.60 | 2.24 | 1.414 | 0.384", "0.80 | 2.98 | 1.848 | 0.082", "1.00 | 3.73 | 2.116 | 0.000", "1.25 | 4.67 | (2.347) | 0.100", "1.63 | 6.08 | (2.764) | 0.578", "1.99 | 7.41 | – | 1.406", "2.35 | 8.77 | – | 2.605"]}, "host_crystal": {"primitive_cell_Å": ["0.0000 5.0511 0.0000", "-0.0077 0.0000 5.0781", "5.2654 0.0000 -0.0080"], "supercell_matrix": [[-2, 1, -1], [1, -2, -1], [-1, -2, 1]], "nearest_image_Å": 12.5, "means_over_directions_in_r²SCAN": {"optical_permittivity": 4.88, "static_permittivity": 23.6, "mean_longitudinal_optical_phonon_meV": 83}, "masses_of_one_band_and_valley_in_HSE06": {"electron": {"density_of_states": 1.8, "harmonic_mean": 1.8}, "hole": {"density_of_states": 2.5, "harmonic_mean": 1.7}}}, "notes_on_the_results": {"notes_with_values_in_HSE06_unless_they_name_another_method": ["This v_Hf–H_i(-1) lies 0.23 eV above the lowest that was found at that charge, and so is metastable. The level between the two charges' lowest states is at 1.98 eV from the valence band's edge.", "At the other charge's structure v_Hf–H_i(-1) has a lower electronic state than the one whose values are given: by 0.69 eV in HSE06 (net spin 0 μB), 0.90 eV in DD-r²SCAN (net spin 0 μB) and 1.22 eV in HISS (net spin 2 μB).", "v_Hf–H_i(-2) is never the lowest charge (a negative U), by at least 0.32 eV: -1 and -3 are equal at 1.66 eV from the valence band's edge.", "In DD-r²SCAN the carrier changes its orbital on the defect between the minima. The curves keep to one orbital, so barriers beyond that change are less sure.", "In DD-r²SCAN and HISS an atom moves by over 0.6 Å, so one straight vibration describes the change only roughly."]}, "run_times": ["HSE06 relaxation and search for lower electronic states in our DFT code, 4 runs (144 atoms): 39 to 76 s each on one H100.", "HSE06 in our DFT code: both charges' relaxations, the points of both curves, and the searches for lower electronic states (144 atoms): 237 s on one H100.", "HSE06 relaxation of the perfect supercell, and band edges in the primitive cell, in our DFT code (144 atoms): 24 s on one H200.", "HSE06 electron–phonon couplings with the band edges in our DFT code (144 atoms): 69 s on one H100.", "DD-r²SCAN in our DFT code: both charges' relaxations, the points of both curves, and the searches for lower electronic states (144 atoms): 366 s on one H100.", "DD-r²SCAN relaxation of the perfect supercell, and band edges in the primitive cell, in our DFT code (144 atoms): 24 s on one H200.", "HISS in our DFT code: both charges' relaxations, the points of both curves, and the searches for lower electronic states (144 atoms): 393 s on one H100.", "HISS relaxation of the perfect supercell, and band edges in the primitive cell, in our DFT code (144 atoms): 34 s on one H200.", "r²SCAN in our DFT code: both charges' relaxations, the points of both curves, and the searches for lower electronic states (144 atoms): 1,205 s on 32 vCPUs (AMD EPYC 9755).", "r²SCAN relaxation of the perfect supercell, and band edges in the primitive cell, in our DFT code (144 atoms): 17 s on 32 vCPUs (AMD EPYC)."]}